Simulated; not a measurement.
{"series": "Al(C2H5)3Cl* → Al(C2H5)3* + Cl*, on the clean faces of conductors", "what_changes": "the face", "about": "These values are gathered from the members' own records, and the series may have further members that aren't given here. A pair of members is compared in the methods that have both. The methods disagree on it if two put it in opposite orders, each by more than any stated margin, and it's otherwise too close to tell if one is within that margin. Signs are counted likewise. A percentage is null where the mean size is within the margin. Agreement between methods doesn't show that they're right.", "quantities": [{"quantity": "the reaction's energy, in eV", "methods_and_checks": ["Plane-wave PAW DFT. rev-vdW-DF2 made the structures and vibrations, from starts that learned potentials proposed, and r²SCAN+rVV10, optB88-vdW and RPBE are single points on those structures. optB88-vdW is close kin to rev-vdW-DF2, so their agreement shows little, and RPBE has no dispersion, so it binds large fragments too weakly. A star marks what is adsorbed. Each fragment is alone in its cell on a clean face, where a film that grows is crowded and rough. Energies are electronic, with no zero-point energy unless they say so. Against 9 binding energies of H, O and small molecules on Ru, Rh and Ir, derived from measurements, the mean absolute error was 0.33 eV (29% of the mean size) in rev-vdW-DF2, 0.49 (43%) in r²SCAN+rVV10, 0.33 (29%) in optB88-vdW and 0.29 (25%) in RPBE. In rev-vdW-DF2, all of them were too strong. RPBE's error is mostly that of NH₃ and two alkanes, which it binds too weakly or not at all. In rev-vdW-DF2, 7 differences between them of over 0.2 eV (0.61 on average) were 25% off, and 100% had the right sign. So rev-vdW-DF2 missed our pass mark (0.2 eV and 25%, with differences under 50% off and 85% right in sign). Trends between faces are barely tested. No measured case had a halogen, a precursor or a large ligand, or was on Mo or a compound. In all 26 whole reactions that were checked against tabulated enthalpies (of metal halides, carbonyls and RuO₄), all four methods put the way from the gaseous precursor to the film too far uphill, by a mean 1.6 to 1.9 eV a molecule (47% to 57% of the mean size). Their spread doesn't show this error, and how it's shared among the steps is unknown."], "members": [{"member": "Al₃Sc(111)", "rev-vdW-DF2": -0.47, "r²SCAN+rVV10": -0.5, "optB88-vdW": -0.4, "RPBE": -0.2}, {"member": "Al₃Ta(110)", "rev-vdW-DF2": -0.29, "r²SCAN+rVV10": -0.41, "optB88-vdW": -0.12, "RPBE": 0.09}, {"member": "CoAl(110)", "rev-vdW-DF2": -0.39, "r²SCAN+rVV10": -0.24, "optB88-vdW": -0.5, "RPBE": -0.85}, {"member": "D0₂₃-ZrAl₃(110)", "rev-vdW-DF2": -0.49, "r²SCAN+rVV10": -0.58, "optB88-vdW": -0.31, "RPBE": -0.07}, {"member": "IrAl(110)", "note": "Al(C2H5)3Cl* is 0.22 eV higher in rev-vdW-DF2 in the lowest pose found with no bond past the usual limit. Al(C2H5)3* is 0.10 eV higher in rev-vdW-DF2 in the lowest pose found with no bond past the usual limit.", "rev-vdW-DF2": -0.21, "r²SCAN+rVV10": -0.1, "optB88-vdW": -0.27, "RPBE": -0.48}, {"member": "NiAl(100)", "rev-vdW-DF2": -0.11, "r²SCAN+rVV10": -0.16, "optB88-vdW": -0.02, "RPBE": 0.07}, {"member": "NiAl(110)", "rev-vdW-DF2": -0.17, "r²SCAN+rVV10": -0.32, "optB88-vdW": -0.04, "RPBE": 0.13}, {"member": "RhAl(110)", "rev-vdW-DF2": -0.61, "r²SCAN+rVV10": -0.72, "optB88-vdW": -0.49, "RPBE": -0.23}, {"member": "RuAl(100)", "note": "Al(C2H5)3Cl* has a pose 0.18 eV lower in rev-vdW-DF2 that counts as broken, though its Al–C distance is only 2.81 Å, so its energy depends on where a bond is taken to end.", "rev-vdW-DF2": -0.33, "r²SCAN+rVV10": -0.41, "optB88-vdW": -0.22, "RPBE": -0.07}, {"member": "RuAl(110)", "note": "Al(C2H5)3Cl* is 0.15 eV higher in rev-vdW-DF2 in the lowest pose found with no bond past the usual limit.", "rev-vdW-DF2": -0.87, "r²SCAN+rVV10": -1.04, "optB88-vdW": -0.84, "RPBE": -0.58}, {"member": "γ-TiAl(110)", "rev-vdW-DF2": -0.02, "r²SCAN+rVV10": -0.13, "optB88-vdW": 0.13, "RPBE": 0.33}, {"member": "η₂-CuAl(001)", "rev-vdW-DF2": -0.18, "r²SCAN+rVV10": -0.23, "optB88-vdW": -0.12, "RPBE": -0.11}, {"member": "θ-CuAl₂(001)", "rev-vdW-DF2": -0.07, "r²SCAN+rVV10": -0.1, "optB88-vdW": -0.03, "RPBE": 0.06}, {"member": "θ-CuAl₂(101)", "rev-vdW-DF2": -0.34, "r²SCAN+rVV10": -0.55, "optB88-vdW": -0.26, "RPBE": -0.14}], "agreement": {"margin": 0.05, "all methods but RPBE": {"on_each_member's_sign": {"agree": 10, "disagree": 1, "too_close_to_tell": 3}, "on_each_pair's_order": {"agree": 61, "disagree": 12, "too_close_to_tell": 18}}, "all methods": {"on_each_member's_sign": {"agree": 9, "disagree": 5}, "on_each_pair's_order": {"agree": 50, "disagree": 23, "too_close_to_tell": 18}}, "r²SCAN+rVV10 against rev-vdW-DF2": {"on_each_member's_sign": {"agree": 13, "disagree": 0, "too_close_to_tell": 1}, "on_each_pair's_order": {"agree": 71, "disagree": 4, "too_close_to_tell": 16}, "mean_difference": -0.0671, "mean_absolute_difference_as_percent_of_the_mean_size": 32.1, "mean_absolute_difference_in_changes_between_members_as_percent_of_their_mean_size": 41.5}, "optB88-vdW against rev-vdW-DF2": {"on_each_member's_sign": {"agree": 10, "disagree": 0, "too_close_to_tell": 4}, "on_each_pair's_order": {"agree": 70, "disagree": 3, "too_close_to_tell": 18}, "mean_difference": 0.0757, "mean_absolute_difference_as_percent_of_the_mean_size": 30.8, "mean_absolute_difference_in_changes_between_members_as_percent_of_their_mean_size": 35.2}, "RPBE against rev-vdW-DF2": {"on_each_member's_sign": {"agree": 9, "disagree": 4, "too_close_to_tell": 1}, "on_each_pair's_order": {"agree": 59, "disagree": 14, "too_close_to_tell": 18}, "mean_difference": 0.179, "mean_absolute_difference_as_percent_of_the_mean_size": 87.0, "mean_absolute_difference_in_changes_between_members_as_percent_of_their_mean_size": 99.2}}}, {"quantity": "the barrier, as the rise from the reactants to the highest of them, the top and the products, in eV", "methods_and_checks": ["Plane-wave PAW DFT. rev-vdW-DF2 made the structures and vibrations, from starts that learned potentials proposed, and r²SCAN+rVV10, optB88-vdW and RPBE are single points on those structures. optB88-vdW is close kin to rev-vdW-DF2, so their agreement shows little, and RPBE has no dispersion, so it binds large fragments too weakly. A star marks what is adsorbed. Each fragment is alone in its cell on a clean face, where a film that grows is crowded and rough. Energies are electronic, with no zero-point energy unless they say so. Against 15 barriers of small molecules on Ru, Rh, Ir and NiAl, derived from measurements (three are those of functionals that match molecular beams, one of them RPBE), the mean absolute error was 0.41 eV (46% of the mean size) in rev-vdW-DF2, 0.50 (55%) in r²SCAN+rVV10, 0.35 (39%) in optB88-vdW and 0.16 (18%) in RPBE. On average rev-vdW-DF2 put the 7 from the gas 0.56 eV (77%) too low, the 5 splittings on the surface 0.29 eV (31%) too low and the 3 recombinations 0.28 eV (22%) too high. In rev-vdW-DF2, 29 differences between them of over 0.2 eV (0.87 on average) were 58% off, and 86% had the right sign. So rev-vdW-DF2 missed our pass mark (0.2 eV and 25%, with differences under 50% off and 85% right in sign). RPBE met it. Trends between faces are barely tested. No measured case had a halogen, a precursor or a large ligand, or was on Mo or a silicide. In all 26 whole reactions that were checked against tabulated enthalpies (of metal halides, carbonyls and RuO₄), all four methods put the way from the gaseous precursor to the film too far uphill, by a mean 1.6 to 1.9 eV a molecule (47% to 57% of the mean size). Their spread doesn't show this error, and how it's shared among the steps is unknown."]}]}